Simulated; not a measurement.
{"formula": "TlEuW2O8", "space_group": "C2/c", "property": "relaxed structure and formation energy", "method": {"name": "r²SCAN", "program": "our DFT code", "known_error": "On oxides and halides in our tests, it missed measured formation enthalpies by 0.07 eV per atom and volumes by 1% on average. Its competing phases and elements may have used any of our builds. Put on one zero, their energies agreed within 0.13 meV per atom in nine of ten, but about one magnetic run in fifty ended in another state."}, "notes": ["The values with spin–orbit coupling rest on a further run, with no atom moved and the spins started along c. All the others leave it out. In our tests on six compounds, our DFT code and VASP differed by 0.01 eV per atom on average in the coupling's effect on the formation energy.", "The hull is built from a list of measured and predicted phases of these elements, in the same method. Most of those were relaxed by a learned potential and then loosely by DFT, which in a few left the potential's cell as it was.", "In our tests the cohesive energies of 22 transition metals missed by 0.4 eV per atom on average, and a compound carries its elements' errors in proportion.", "Without spin–orbit coupling, which lowers free atoms of Tl, Pb, Bi and Po, the cohesive energy is too high.", "A label such as O1 counts that element's sites, in the structure's order.", "Our list of phases has no other structure of this formula, so none was compared.", "r²SCAN puts Eu's filled 4f levels too high, which narrows the gap of a compound of divalent Eu or closes it, and its volume can be 5% too small. It also binds trivalent Eu too weakly, by about 0.6 eV for each Eu atom beyond its usual error, in our test against measurement.", "Beside the open 4f shell of trivalent Ce, Eu or Yb, the gap in r²SCAN usually opens at the 4f levels, and was 4 to 8 times too narrow in our tests on five oxides.", "r²SCAN can choose the wrong magnetic order, or give one to a crystal that really has none."], "caution": "Some of these results are doubtful; see the notes after them.", "values": {"formation_energy_eV_per_atom": -2.435, "energy_above_hull_meV_per_atom": 0, "cohesive_energy_eV_per_atom": 6.01, "band_gap_eV": 0.43, "gap_is_direct": false, "least_direct_gap_eV": 0.49, "density_g_per_cm3": 8.61, "volume_Å3_per_atom": 13.7, "magnetic_order": "ferromagnetic", "kind_of_order_is_decided_in_this_method": false, "net_moment_μB_per_formula_unit": 6.0, "formation_energy_with_spin_orbit_eV_per_atom": -2.416, "band_gap_with_spin_orbit_eV": 0.46, "dimensions_of_bonding": 3, "is_polar": false, "nearest_neighbours_Å": {"W–O": 1.78, "Eu–O": 2.34, "Tl–O": 2.82}, "neighbours": {"Tl": "10 O at 2.82 to 3.17 Å [2 more O at 3.47 Å]", "Eu": "8 O (4 at 2.34, 2 at 2.41 and 2 at 2.71 Å)", "W": "6 O at 1.78 to 2.31 Å [WO₆ octahedron, uneven bonds, angles 72 to 105°]", "O1": "2 W at 1.95 and 2.12 Å (108° apart), 1 Eu at 2.34 Å and 1 Tl at 3.03 Å", "O2": "1 W at 1.78 Å, 1 Eu at 2.34 Å and 1 Tl at 2.99 Å", "O3": "2 W at 1.79 and 2.31 Å (136° apart) and 2 Tl at 2.82 and 2.92 Å", "O4": "1 W at 1.83 Å, 2 Eu at 2.41 and 2.71 Å and 1 Tl at 3.17 Å"}, "shortest_distances_of_other_pairs_Å": {"W–W": 3.28, "Eu–W": 3.61, "Tl–W": 3.77, "Tl–Eu": 3.8}, "lowest_mixture_of_other_formulas": [{"formula": "Tl2W4O13", "space_group": "P1", "share_of_atoms": 0.396, "formation_energy_eV_per_atom": -2.138, "structure_is_by_analogy": true}, {"formula": "Eu2WO6", "space_group": "P2/c", "share_of_atoms": 0.375, "formation_energy_eV_per_atom": -2.924, "structure_is_by_analogy": true}, {"formula": "Tl2W2O7", "space_group": "P2_1/c", "share_of_atoms": 0.229, "formation_energy_eV_per_atom": -1.999, "structure_is_by_analogy": true}], "energy_above_that_mixture_meV_per_atom": -34}, "structure": {"cell": {"a": 10.745, "b": 10.61, "c": 7.593, "beta": 130.56}, "sites": [["Tl", "4e", 0, 0.2062, 0.25], ["Eu", "4e", 0, 0.7721, 0.25], ["W", "8f", 0.1948, 0.4992, 0.7329], ["O", "8f", 0.0253, 0.3941, 0.9744], ["O", "8f", 0.1299, 0.0785, 0.6916], ["O", "8f", 0.1888, 0.4288, 0.4401], ["O", "8f", 0.2299, 0.1564, 0.1331]], "relaxed_in": "r²SCAN", "before_relaxation": {"source": "a calculated one from the Materials Project", "space_group": "C2/c", "cell": {"a": 10.976, "b": 10.876, "c": 7.558, "beta": 129.97}, "sites": [["Tl", "4e", 0, 0.2034, 0.25], ["Eu", "4e", 0, 0.7745, 0.25], ["W", "8f", 0.1935, 0.4957, 0.7237], ["O", "8f", 0.0221, 0.3938, 0.9708], ["O", "8f", 0.1315, 0.0807, 0.6901], ["O", "8f", 0.1877, 0.432, 0.4429], ["O", "8f", 0.2259, 0.1555, 0.1309]]}}, "notes_on_the_results": {"notes": ["DFT reaches this structure both by itself and after a learned potential has taken the relaxation's first steps. No distortion of lower symmetry was looked for, except any that an order of spins or orbitals brings, so the crystal may be unstable against one.", "Through its 10 O, Tl shares faces with 2 Eu, edges with 2 Tl and 8 W, and corners with 2 Eu. Through its 8 O, Eu shares faces with 2 Tl, edges with 2 Eu and 2 W, and corners with 2 Tl and 6 W. Through its 6 O, W shares edges with 4 Tl, 1 Eu and 1 W, and corners with 3 Eu and 2 W (W–O–W 136°).", "The formation energy is relative to hcp Tl, distorted bcc Eu (antiferromagnetic in r²SCAN), bcc W and O₂ molecules.", "Its Eu has a moment of about 6 μB, which marks it as trivalent, or nearly so. The real trivalent ion has no moment in its ground state, since its orbital moment, which is left out here, cancels its spin. r²SCAN also puts its one empty majority-spin 4f level at or just above the Fermi level, which closes any real gap or makes it far too narrow.", "The magnetic order is undecided, since the lowest states are too close to rank with confidence.", "The band gap is indirect, from the zone-boundary point k = (0, 1, 0) to Γ. Both edges of the gap belong to the majority spin. The least direct gap within one spin lies at the zone-boundary point k = (0, 1, 0). Here k is in the reciprocal axes of the conventional cell.", "Spin–orbit coupling changes the gap by at most a third, and on average narrows the direct gaps by under a third of the least one, so the bands are taken not to be inverted by it."]}, "run_times": {"relaxation_and_ground_state": ["The learned potential PET-OMat, first guess at the structure, which DFT may not use (24 atoms): 12 s on 4 vCPUs (AMD EPYC).", "Our DFT code, r²SCAN single point, 2 runs (24 atoms, 3×3×3 k-mesh, spin-polarised): 32 to 35 s each on 4 vCPUs (Intel Xeon).", "Our DFT code, r²SCAN single point, 15 runs (spin-polarised): from 16 s (24 atoms, 4×4×4 k-mesh, light settings) to 2.4 min (48 atoms, 32 k-points, light settings) on 16 vCPUs, summing to 15 min.", "Our DFT code, r²SCAN relaxation, 3 runs (24 atoms, spin-polarised): from 15 s (3×3×3 k-mesh, 7 steps) to 59 s (60 k-points, 6 steps) on 16 vCPUs, summing to 2.0 min.", "Our DFT code, r²SCAN single point with band energies, 3 runs (24 atoms, spin-polarised): from 19 s (45 k-points, bands at 13 k-points) to 70 s (5×5×5 k-mesh, bands at 136 k-points) on 16 vCPUs (Intel Xeon), summing to 2.0 min.", "Our DFT code, r²SCAN+SOC single point with band energies, 2 runs (24 atoms, 45 k-points): 65 s (with a search for the band edges over many further k-points) and 2.5 min (bands at 13 k-points) on 16 vCPUs (Intel Xeon).", "Together these used 6.1 vCPU-hours."]}}